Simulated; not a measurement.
{"formula": "Rb2LiAlF6", "space_group": "R-3m", "property": "relaxed structure and formation energy", "method": {"name": "r²SCAN", "program": "dft", "known_error": "On oxides and halides in our tests, it missed measured formation enthalpies by 0.07 eV per atom and volumes by 1% on average. Its competing phases and elements may have used any of our builds. Put on one zero, their energies agreed within 0.13 meV per atom in nine of ten, but about one magnetic run in fifty ended in another state."}, "notes": ["A learned potential took the relaxation's first steps, and DFT finished it. No distortion of lower symmetry was looked for, except any that an order of spins or orbitals brings, so the crystal may be unstable against one.", "The hull is built from a list of measured and predicted phases of these elements, in the same method. Most of those were relaxed by a learned potential and then loosely by DFT, which in a few left the potential's cell as it was.", "A label such as Rb1 counts that element's sites, in the structure's order.", "The formation energy is relative to bcc Rb, bcc Li, fcc Al and F₂ molecules.", "The gap of a halide in r²SCAN is typically 25 to 35% too narrow, by our tests."], "values": {"formation_energy_eV_per_atom": -3.469, "energy_above_hull_meV_per_atom": 0, "cohesive_energy_eV_per_atom": 4.66, "band_gap_eV": 8.5, "gap_is_direct": true, "least_direct_gap_eV": 8.5, "density_g_per_cm3": 3.93, "volume_Å3_per_atom": 13.48, "magnetic_order": "none", "dimensions_of_bonding": 3, "is_polar": false, "nearest_neighbours_Å": {"Al–F": 1.81, "Li–F": 2.05, "Rb–F": 2.86}, "neighbours": {"Rb1": "12 F (3 at 2.89, 6 at 2.90 and 3 at 2.95 Å) [RbF₁₂ anticuboctahedron]", "Rb2": "12 F (3 at 2.86, 6 at 2.92 and 3 at 3.07 Å) [RbF₁₂ cuboctahedron]", "Li": "6 F (3 at 2.05 and 3 at 2.15 Å) [LiF₆ octahedron, angles 71 to 101°]", "Al1 and Al2": "6 F at 1.81 to 1.83 Å [AlF₆ octahedron]", "F1 and F2": "1 Al at 1.81 to 1.83 Å, 1 Li at 2.05 to 2.15 Å and 4 Rb at 2.86 to 3.07 Å"}, "shortest_distances_of_other_pairs_Å": {"Li–Al": 2.69, "Rb–Li": 3.38, "Rb–Al": 3.51, "Rb–Rb": 3.97}, "lowest_mixture_of_other_formulas": [{"formula": "Rb2AlF5", "space_group": "P4/mmm", "share_of_atoms": 0.8, "formation_energy_eV_per_atom": -3.515, "structure_is_by_analogy": true}, {"formula": "LiF", "space_group": "Fm-3m", "share_of_atoms": 0.2, "formation_energy_eV_per_atom": -3.171, "structure_is_from": "the Materials Project"}], "energy_above_that_mixture_meV_per_atom": -23}, "structure": {"cell": {"a": 5.782, "c": 27.933}, "sites": [["Rb", "6c", 0, 0, 0.1276], ["Rb", "6c", 0, 0, 0.2823], ["Li", "6c", 0, 0, 0.4036], ["Al", "3a", 0, 0, 0], ["Al", "3b", 0, 0, 0.5], ["F", "18h", 0.1437, 0.8563, 0.4608], ["F", "18h", 0.1509, 0.8491, 0.0371]], "relaxed_in": "r²SCAN", "before_relaxation": {"source": "a calculated one from the Open Quantum Materials Database", "space_group": "R-3m", "cell": {"a": 5.65, "c": 27.517}, "sites": [["Rb", "6c", 0, 0, 0.1272], ["Rb", "6c", 0, 0, 0.2833], ["Li", "6c", 0, 0, 0.4035], ["Al", "3a", 0, 0, 0], ["Al", "3b", 0, 0, 0.5], ["F", "18h", 0.1478, 0.8522, 0.4602], ["F", "18h", 0.1542, 0.8458, 0.0378]]}}, "notes_on_the_results": {"notes": ["Through its 6 F, Li shares a face with 1 Al, and corners with 3 Al. Through its 6 F, Al1 shares corners with 6 Li. Through its 6 F, Al2 shares faces with 2 Li. That count leaves out Rb.", "Another structure of this formula, one from the Materials Project in space group Fm-3m, lies 20 meV per atom above the crystal.", "The relaxed crystal is itself among the listed phases, one from OQMD.", "No moments survive from a start with parallel spins.", "The band gap is direct, at Γ."]}, "run_times": {"relaxation_and_ground_state": ["The learned potential PET-MAD, first guess at the structure, which DFT may not use (20 atoms): 13 s on 4 vCPUs (AMD EPYC).", "r²SCAN single point, 2 runs (20 atoms): 7 s (32 k-points, spin-polarised) and 15 s (196 k-points) on 4 vCPUs (AMD EPYC).", "r²SCAN relaxation (20 atoms, 32 k-points, 5 steps): 7 s on 4 vCPUs (AMD EPYC).", "r²SCAN single point with band energies (20 atoms, 32 k-points, bands at 39 k-points): 8 s on 16 vCPUs (AMD EPYC).", "r²SCAN single point with band energies (20 atoms, 32 k-points, bands at 3 k-points): 5 s on 4 vCPUs (AMD EPYC).", "Together these used 5.3 vCPU-minutes."]}}